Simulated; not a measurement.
{"formula": "SrPd2Ge", "space_group": "Pnma", "property": "orbital make-up of the electronic states", "method": {"name": "r²SCAN, with Löwdin's projections of the states", "program": "our DFT code", "known_error": "In our tests on 61 crystals, our DFT code and VASP agreed within 0.05 eV on a centre and 1 point on a share nine times in ten, but another choice of orbitals often changes a share by 10 to 60% of itself, and typically moves a centre by 0.1 eV, or by 0.3 for an early metal's d and 0.7 for a metal's p."}, "notes": ["Our DFT code projects the states on free atoms' orbitals, made orthogonal by Löwdin's method, and our own script averages over energy, so counts and shares are approximate.", "A shell's centre is the mean energy of the middle 80% of its filled states, over all its element's atoms, and its marks are the means around their 10% and 90% points. Its count includes its share of the bonds, so a formally empty shell has one too.", "Energies are from the Fermi level, and states are counted down to −12 eV, or −17 for Ge 4s and Ge 4p. A shell may have gaps between its marks, so its centre is a mean and needn't be a level. Weight in a distant band can pull a mark far out, and the centre too.", "Densities of states are of both spins, and are converged to about 5%, except beside narrow peaks and in dips. Those at the Fermi level are averaged over about 0.1 eV, so beside a steep edge they take in its tail.", "The rest of the states lies in shells that aren't named, such as most elements' outer s, or in no orbital, as between the atoms. Most metals' empty p shells aren't projected on, so their neighbours' counts and shares take in part of that weight.", "The empty d shell of Sr is projected on for the shares, and not for the counts.", "The d shell of Sr is wide enough to take in part of the neighbours' states, so its weight at the Fermi level can be too high."], "values": {"filled_shells": {"Pd 4d": {"electrons_per_atom": 9.4, "centre_eV": -2.95, "lower_mark_eV": -4.4, "upper_mark_eV": -1.7}, "Ge 4s": {"electrons_per_atom": 1.5, "centre_eV": -8.82, "lower_mark_eV": -9.6, "upper_mark_eV": -3.5}, "Ge 4p": {"electrons_per_atom": 3.2, "centre_eV": -2.89, "lower_mark_eV": -5.0, "upper_mark_eV": -0.4}}, "states_at_the_fermi_level_per_eV_per_atom": 0.39, "mean_states_per_eV_per_atom_in_ranges_from_the_fermi_level": {"−1.5 to 0 eV": 0.46, "−0.3 to 0 eV": 0.42, "0 to 0.3 eV": 0.36, "0 to 1.5 eV": 0.33}, "shares_at_the_fermi_level_percent": {"Ge 4p": 36, "Pd 4d": 30, "Sr 4d": 18, "Ge 4s": 2, "the rest": 14}, "states_at_the_fermi_level_per_eV_per_atom_of_its_element": {"Sr 4d": 0.29, "Pd 4d": 0.23, "Ge 4s": 0.036, "Ge 4p": 0.57}}, "structure": {"cell": {"a": 7.739, "b": 6.986, "c": 5.914}, "sites": [["Sr", "4c", 0.023, 0.25, 0.1377], ["Pd", "8d", 0.1639, 0.0558, 0.5968], ["Ge", "4c", 0.3689, 0.25, 0.86]], "relaxed_in": "r²SCAN", "starting_structure": "a calculated one from the Alexandria database"}, "ground_state": {"method": "r²SCAN", "program": "our DFT code", "energy_above_hull_meV_per_atom": 6, "magnetic_order": "none"}, "notes_on_the_results": {"notes": ["Within 1.5 eV of the Fermi level the density of states, per eV and atom and averaged over about 0.1 eV, is highest (0.64) at the lower end of that range. Within 1.5 eV of the Fermi level it is lowest (0.24) at +0.35 eV."]}, "run_times": {"this_property": ["Our DFT code, r²SCAN single point with density of states, 2 runs (16 atoms, 150 k-points, 990-point k-mesh for the density of states): 48 to 53 s each on 16 vCPUs (AMD EPYC).", "Of these, the runs added for the analysis of the shells (methods run: r²SCAN) used 14 vCPU-minutes.", "Of these, the runs added for the analysis of the Fermi level (methods run: r²SCAN) used 13 vCPU-minutes.", "A calculation may also rest on runs that weren't added for it."]}}